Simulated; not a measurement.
{"formula": "NaBa4CuO4(CO3)2", "space_group": "I-42m", "property": "orbital make-up of the electronic states", "method": {"name": "r²SCAN, with Löwdin's projections of the states", "program": "our DFT code", "known_error": "In our tests on 61 crystals, our DFT code and VASP agreed within 0.05 eV on a centre and 1 point on a share nine times in ten, but another choice of orbitals often changes a share by 10 to 60% of itself, and typically moves a centre by 0.1 eV, or by 0.3 for an early metal's d and 0.7 for a metal's p."}, "notes": ["Our DFT code projects the states on free atoms' orbitals, made orthogonal by Löwdin's method, and our own script averages over energy, so counts and shares are approximate.", "A shell's centre is the mean energy of the middle 80% of its filled states, over all its element's atoms, and its marks are the means around their 10% and 90% points. Its count includes its share of the bonds, so a formally empty shell has one too.", "What a shell has below the lowest energy that is counted, as in the 2s bands of N, O and F, is left out, so its count can be short.", "Energies are from the valence-band top, and states are counted down to −12 eV, or −17 for Ba 5p. A shell may have gaps between its marks, so its centre is a mean and needn't be a level. Weight in a distant band can pull a mark far out, and the centre too.", "The shares of the highest filled and the lowest empty state are means over any states that are degenerate with them. Those within 0.3 eV can differ, since a flatter band nearby can outweigh that state.", "The rest of the states lies in shells that aren't named, such as most elements' outer s, or in no orbital, as between the atoms. Most metals' empty p shells aren't projected on, so their neighbours' counts and shares take in part of that weight.", "The empty d shell of Ba is projected on for the shares, and not for the counts.", "The d shell of Ba is wide enough to take in part of the neighbours' states, so its weight in the filled states can be too high.", "These states are calculated without spin–orbit coupling, which would split Ba 5p.", "The remaining notes are on the crystal's structure and ground state.", "In our tests on oxides and fluorides of Cu or Ag that is beyond divalent, the gap in r²SCAN was typically 45 to 65% narrower than HSE06's, which may itself be too wide."], "structure": {"cell": {"a": 5.826, "c": 15.427}, "sites": [["Na", "2a", 0, 0, 0], ["Ba", "8h", 0, 0.5, 0.1173], ["Cu", "2b", 0, 0, 0.5], ["C", "4e", 0, 0, 0.2322], ["O", "4e", 0, 0, 0.148], ["O", "8i", 0.1367, 0.1367, 0.2722], ["O", "8i", 0.2229, 0.2229, 0.5024]], "relaxed_in": "r²SCAN", "starting_structure": "a calculated one from the Materials Project"}, "values": {"filled_shells": {"Ba 5p": {"electrons_per_atom": 5.9, "centre_eV": -11.19, "lower_mark_eV": -11.6, "upper_mark_eV": -10.1}, "Cu 3d": {"electrons_per_atom": 9.0, "centre_eV": -3.0, "lower_mark_eV": -4.4, "upper_mark_eV": -0.6}, "C 2p": {"electrons_per_atom": 1.4, "centre_eV": -6.69, "lower_mark_eV": -7.4, "upper_mark_eV": -6.3}, "O 2p": {"electrons_per_atom": 5.0, "centre_eV": -2.88, "lower_mark_eV": -7.3, "upper_mark_eV": -0.6}}, "shares_within_0.3_eV_of_the_valence_band_top_percent": {"O 2p": 93, "Ba 5d": 5, "the rest": 2}, "shares_within_0.3_eV_of_the_conduction_band_bottom_percent": {"O 2p": 49, "Cu 3d": 36, "Ba 5d": 5, "the rest": 9}, "shares_of_the_highest_filled_state_percent": {"O 2p": 95, "Ba 5d": 4, "the rest": 1}, "shares_of_the_lowest_empty_state_percent": {"O 2p": 45, "Cu 3d": 38, "Ba 5d": 6, "the rest": 11}}, "ground_state": {"method": "r²SCAN", "program": "our DFT code", "energy_above_hull_meV_per_atom": 0, "magnetic_order": "none"}, "notes_on_the_results": {"notes": ["The highest energy at which Ba 5p holds most of the states is −10.71 eV, and the next band begins 1.85 eV above that."]}, "run_times": {"this_property": ["Our DFT code, r²SCAN single point with density of states, 2 runs (18 atoms, 5×5×5 k-mesh, 10×10×10 k-mesh for the density of states): 33 to 49 s each on 16 vCPUs (AMD EPYC).", "Of these, the runs added for the analysis of the shells (methods run: r²SCAN) used 13 vCPU-minutes.", "Of these, the runs added for the analysis of the band edges (methods run: r²SCAN) used 8.8 vCPU-minutes.", "A calculation may also rest on runs that weren't added for it."]}}